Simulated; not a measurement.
{"formula": "CrV2Se6", "space_group": "C2/m", "property": "band gap", "method": {"name": "HSE06, without phonons or spin–orbit coupling", "program": "dft", "known_error": "In our tests HSE06 left no gap in two magnets that are measured to have one of about 1 eV or more."}, "notes": ["The calculation keeps the crystal's symmetry, so it could miss a gap that needs orbitals or charges to order, or atoms to pair.", "The remaining notes are on the crystal's structure and ground state.", "Without a U, r²SCAN+rVV10 can turn an insulating sulfide or selenide with moments into a metal, as r²SCAN did GaV₄S₈ in our tests, though most such metals had no gap in HSE06 either.", "r²SCAN+rVV10 can give a metal moments that are too large, or that the real one lacks, and can choose the wrong order."], "caution": "Some of these results are doubtful; see the notes after them.", "structure": {"cell": {"a": 15.933, "b": 3.394, "c": 7.423, "beta": 111}, "sites": [["Cr", "2a", 0, 0, 0], ["V", "4i", 0.33, 0, 0.6608], ["Se", "4i", 0.166, 0, 0.09], ["Se", "4i", 0.1655, 0, 0.5808], ["Se", "4i", 0.498, 0, 0.7548]], "relaxed_in": "r²SCAN+rVV10", "starting_structure": "a calculated one from the Alexandria database"}, "values": {"band_gap_eV": 0.0}, "ground_state": {"method": "r²SCAN+rVV10", "program": "dft", "energy_above_hull_meV_per_atom": 35, "band_gap_eV": 0.0, "magnetic_order": "antiferromagnetic", "kind_of_order_is_decided_in_this_method": false}, "notes_on_the_results": {"notes": ["HSE06's state is the lower of two that were found with the d or f orbitals filled differently, by 7 meV per atom.", "The remaining notes are on the crystal's structure and ground state.", "The magnetic order is undecided, since the lowest states are too close to rank with confidence.", "Against the structure on which the magnetic orders were first compared, the lowest one's relaxation strains the crystal by up to 2.9% and shifts atoms by up to 0.05 Å."]}, "run_times": {"this_property": ["HSE06 single point with band energies, 2 runs (18 atoms, 54 k-points, bands at 10 k-points, spin-polarised): 93 s to 2.2 min each on 32 vCPUs (AMD EPYC).", "PBEsol+U single point, 5 runs (18 atoms, 12 k-points, spin-polarised): 12 to 27 s each on 4 vCPUs (AMD EPYC), summing to 98 s.", "PBEsol+U search for the lowest filling of the orbitals (18 atoms, 12 k-points, spin-polarised, light settings): 4.7 min on 4 vCPUs (AMD EPYC).", "PBEsol+U single point, 3 runs (18 atoms, 12 k-points, spin-polarised): 24 s to 3.4 min each on 4 vCPUs (AMD EPYC), summing to 4.3 min.", "PBEsol+U single point (18 atoms, 12 k-points, spin-polarised): 58 s on 16 vCPUs (AMD EPYC).", "Together these used 3.0 vCPU-hours."]}}